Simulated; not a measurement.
{"formula": "PbI2", "space_group": "P3m1", "property": "effective masses", "method": {"name": "r²SCAN+rVV10 without spin–orbit coupling or phonons, as the bare bands' conductivity masses, averaged over each edge's carriers at 300 K", "program": "The DFT code and BoltzTraP2 26.3.1", "known_error": "Without spin–orbit coupling, masses in compounds of Tl, Pb, Bi, Po or At can be far off, and in our tests on two lead chalcogenides were about four times the measured ones or more."}, "notes": ["A carrier's mass is the harmonic mean over directions.", "The distance to the next band is the least at one k-point, among the states within 0.1 eV of the edge.", "Spin–orbit coupling on its heavy atoms can change the masses markedly.", "The remaining notes are on the crystal's structure and ground state.", "Without spin–orbit coupling, the gap in r²SCAN+rVV10 of a halide of Tl or Pb is typically about 10% too narrow.", "With spin–orbit coupling a gap in r²SCAN+rVV10 is usually too narrow, so it needn't be nearer the real one than the gap without."], "structure": {"cell": {"a": 4.56, "c": 21.182}, "sites": [["Pb", "1a", 0, 0, 0], ["Pb", "1a", 0, 0, 0.3329], ["Pb", "1b", "1/3", "2/3", 0.6665], ["I", "1a", 0, 0, 0.5776], ["I", "1b", "1/3", "2/3", 0.244], ["I", "1b", "1/3", "2/3", 0.9112], ["I", "1c", "2/3", "1/3", 0.0888], ["I", "1c", "2/3", "1/3", 0.4217], ["I", "1c", "2/3", "1/3", 0.7553]], "relaxed_in": "r²SCAN+rVV10", "starting_structure": "a measured one from the Crystallography Open Database"}, "values": {"electron_mass_mₑ": 0.39, "electron_masses_by_direction_mₑ": {"in the ab plane": 0.27, "along c": 2.3}, "electron_density_of_states_mass_mₑ": 0.48, "effective_density_of_conduction_states_at_300_K_per_cm3": 8.4e+18, "conduction_bottom_at": "A", "distance_to_the_next_conduction_band_eV": 0.01, "hole_mass_mₑ": 1.1, "hole_masses_by_direction_mₑ": {"in the ab plane": 1.4, "along c": 0.86}, "hole_density_of_states_mass_mₑ": 1.1, "effective_density_of_valence_states_at_300_K_per_cm3": 2.7e+19, "valence_top_at": "A", "distance_to_the_next_valence_band_eV": 0.08}, "ground_state": {"method": "r²SCAN+rVV10", "program": "dft", "energy_above_hull_meV_per_atom": 0, "magnetic_order": "none"}, "run_times": {"this_property": ["r²SCAN+rVV10 single point with band energies (9 atoms, 36 k-points, bands at 24 k-points): 14 s on 4 vCPUs (AMD EPYC).", "r²SCAN+rVV10 single point with band energies, 5 runs (9 atoms, 36 k-points): from 13 s (bands at 80 k-points) to 29 s (bands at 320 k-points) on 16 vCPUs (AMD EPYC), summing to 1.7 min.", "BoltzTraP2, band interpolation and Boltzmann transport (9 atoms, 6 bands, 389 irreducible k-points): 17 s on 4 vCPUs (AMD EPYC).", "Together these used 30 vCPU-minutes."]}}